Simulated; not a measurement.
{"formula": "TiFeRuSi", "space_group": "F-43m", "property": "point defect", "of": {"defect": "Ti vacancy"}, "method": {"name": "HSE06 supercell at one k-point, with the atoms held where r²SCAN left them after a search in PBEsol, and corrected for its size", "program": "VASP 6.6.1, with our DFT code for the band gap and the permittivities, and pydefect 0.10.1 for the correction"}, "notes": ["The remaining notes are on the crystal's structure and ground state.", "r²SCAN puts the magnetic metals Cr, Fe and Co too low in energy beside many of their compounds, so one that has been made can seem unstable, most of all where that element is among its competing phases.", "In an intermetallic compound, boride, carbide or silicide of a transition metal, the gap in r²SCAN can be too wide as well as too narrow."], "caution": "Some of these results are doubtful; see the notes after them.", "values": {"stable_charges": null, "transition_levels": null}, "structure": {"cell": {"a": 5.821}, "sites": [["Ti", "4a", 0, 0, 0], ["Fe", "4c", 0.25, 0.25, 0.25], ["Ru", "4d", 0.75, 0.75, 0.75], ["Si", "4b", 0.5, 0.5, 0.5]], "relaxed_in": "r²SCAN", "starting_structure": "a calculated one from the Open Quantum Materials Database"}, "ground_state": {"method": "r²SCAN", "program": "our DFT code", "energy_above_hull_meV_per_atom": 39, "magnetic_order": "none"}, "notes_on_the_results": {"notes": ["Charges from +2 to −4 were calculated, in a supercell of 64 atoms whose images lie 10.1 Å apart. There, at one mean-value k-point, away from Γ, VASP relaxed 19 defect structures with PBEsol, and then, with r²SCAN, the best at each charge that the defect held. A relaxation stops, often at its first step in the second functional, once it is predicted to gain under 4 meV more in the first or 8 meV in the second, and that gain is counted. One that runs out of steps may have up to 50 meV left. The size correction (after Kumagai and Oba) uses a static permittivity of 52.", "VASP then ran HSE06 on five of the defect's structures and on the perfect cell, with the atoms held. Those are the states that were stable in r²SCAN or might become so, and the hybrid hasn't tested any other charge. The valence-band top is the perfect cell's highest level, moved by r²SCAN's step from its k-point to the true top, and the gap of 1.4 eV is HSE06's by our DFT code.", "Its levels in HSE06 aren't settled, since not every run finished soundly.", "Counting from the valence-band top, the study from r²SCAN's energies, in the same gap, has (0/−1) at 0.47 eV; (−1/−2) at 0.55 eV; (−2/−4) unsettled at 0.73 eV. Not all of that study's levels are settled.", "These further numbers aren't settled. By HSE06's own states, at +2, 0, −1 and −4, (0/−1) lies 0.45 eV below the conduction-band bottom, and (−1/−4) lies 0.24 eV below the conduction-band bottom."], "on_the_method": {"known_error": "This sort of defect wasn't checked systematically, but donors' levels deeper than 0.1 eV were 0.3 eV from measured ones on average, and anion vacancies' 0.5 eV."}}, "run_times": {"this_property": ["Our DFT code, r²SCAN single point (4 atoms, 6×6×6 k-mesh): 5 s on 4 vCPUs (AMD EPYC).", "Our DFT code, HSE06 single point with band energies (4 atoms, 7×7×7 k-mesh, bands at 2 k-points): 20 s on 16 vCPUs (AMD EPYC).", "Our DFT code, r²SCAN single point with band energies (4 atoms, 7×7×7 k-mesh, bands at 4 k-points): 5 s on 4 vCPUs (AMD EPYC).", "Our DFT code, r²SCAN DFPT Γ-point phonons, permittivity and Born charges with their ground state (4 atoms, 9×9×9 k-mesh, further k-points of its own for the field's response): 31 s on 4 vCPUs (AMD EPYC).", "pydefect, finite-size charge corrections, 25 runs: 2 to 3 s each on 4 vCPUs, summing to 59 s.", "Its runs, timed or not, include those on the perfect crystal, and the semilocal search for the defect's structures."]}}